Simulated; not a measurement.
{"formula": "NdBe13", "space_group": "Fm-3c", "property": "plasma frequency and Fermi velocity", "method": {"name": "r²SCAN", "program": "Our DFT code and BoltzTraP2 26.3.1", "known_error": "In our tests on 28 metals, its plasma frequencies missed the measured ones by 13% in the median and were mostly too high, most of all in the magnets Fe and FeSn, at 1.7 and 2.6 times the measured."}, "notes": ["BoltzTraP2 interpolated the bands from 455 irreducible k-points. The sums over the Fermi surface are at 300 K, without spin–orbit coupling. The plasma frequency is Drude's, unscreened. All electrons are taken to have one mean free path λ, which isn't calculated. Correlations that make electrons heavier are left out.", "The remaining notes are on the crystal's structure and ground state.", "Nd is calculated as trivalent, with its 4f electrons held in the core, so their moment and levels are left out. Its PAW file is pslibrary's, regenerated with an added f projector that was set by agreement with VASP."], "values": {"plasma_frequency_eV": 4.08, "rms_fermi_velocity_1e5_m_per_s": 5.84, "resistivity_times_mean_free_path_1e-16_ohm_m2": 18.6}, "structure": {"cell": {"a": 10.312}, "sites": [["Nd", "8a", 0.25, 0.25, 0.25], ["Be", "8b", 0, 0, 0], ["Be", "96i", 0, 0.1125, 0.1757]], "relaxed_in": "r²SCAN", "starting_structure": "a calculated one from the Materials Project"}, "ground_state": {"method": "r²SCAN", "program": "our DFT code", "energy_above_hull_meV_per_atom": 0, "magnetic_order_without_4f_moments": "none"}, "run_times": {"this_property": ["Our DFT code, r²SCAN single point with band energies, 9 runs (28 atoms, 6×6×6 k-mesh): from 5 s (bands at 20 k-points) to 17 s (bands at 320 k-points) on 16 vCPUs (AMD EPYC), summing to 1.8 min.", "BoltzTraP2, band interpolation and Boltzmann transport, 5 runs (28 atoms, 6 bands): from 7 s (20 irreducible k-points) to 10 s (195 irreducible k-points) on 4 vCPUs (Intel Xeon), summing to 40 s.", "Together these used 31 vCPU-minutes."]}}